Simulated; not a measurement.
{"formula": "NaSO2", "space_group": "P2/c", "property": "electronic permittivity and Born charges", "method": {"name": "HSE06 perturbation theory, with the ions held, on the structure from r²SCAN", "program": "dft", "known_error": "In our tests of HSE06 on 19 crystals without moments, the electronic permittivity was typically 2% from the measured one, and at worst 35% too low."}, "notes": ["The indices and the reflectance, at normal incidence, hold well below the gap and above the vibrations, and the polarisability is by Clausius and Mossotti's relation. A single permittivity is a mean over directions, and the single index and the reflectance follow from the mean electronic permittivity. The principal indices are listed lowest first, and the birefringence is their spread.", "Tensors have x along a and y in the plane of a and b, and a Born tensor is that of the atom at its site's listed position, with a row for each direction of the field. An element's sites are numbered in the structure's order.", "The structure's stability wasn't tested in HSE06.", "The remaining notes are on the crystal's structure and ground state.", "The gap in r²SCAN is typically 20 to 30% too narrow, by our tests."], "values": {"electronic_permittivity": 2.77, "refractive_index": 1.67, "principal_refractive_indices": [1.521, 1.621, 1.837], "birefringence": 0.316, "reflectance_below_the_gap": 0.062, "electronic_polarisability_Å3_per_formula_unit": 5.25, "electronic_permittivity_tensor": [[2.78, 0, 0.3], [0, 2.31, 0], [0.3, 0, 3.22]], "born_charges_e": [{"site": "Na", "mean": 1.17, "tensor": [[1.18, -0.03, -0.06], [0.01, 1.21, -0.04], [-0.08, -0.03, 1.12]]}, {"site": "S", "mean": 1.46, "tensor": [[1.78, 0.94, -0.63], [0.35, 1.09, 0.08], [-0.89, 1.31, 1.5]]}, {"site": "O1", "mean": -1.32, "tensor": [[-2.01, -1.31, 0.38], [-0.38, -1.29, 0.11], [-0.44, -0.45, -0.67]]}, {"site": "O2", "mean": -1.3, "tensor": [[-0.96, 0.18, 0.32], [0.05, -1.01, -0.13], [1.4, -1.06, -1.94]]}]}, "structure": {"cell": {"a": 6.414, "b": 6.438, "c": 6.588, "beta": 119.54}, "sites": [["Na", "4g", 0.237, 0.1506, 0.0212], ["S", "4g", 0.3073, 0.3474, 0.5705], ["O", "4g", 0.1801, 0.1895, 0.6428], ["O", "4g", 0.3833, 0.2414, 0.413]], "relaxed_in": "r²SCAN", "starting_structure": "a measured one from the Crystallography Open Database"}, "ground_state": {"method": "r²SCAN", "program": "dft", "energy_above_hull_meV_per_atom": 185, "magnetic_order": "none"}, "run_times": {"this_property": ["HSE06 single point (16 atoms, 16 k-points): 9 s on 16 vCPUs (Intel Xeon).", "HSE06 DFPT permittivity and Born charges with their ground state (16 atoms, 16 k-points, further k-points of its own for the field's response): 54 s on 16 vCPUs (Intel Xeon).", "Together these used 17 vCPU-minutes."]}}